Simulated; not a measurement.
{"series": "Ions by the loss of Me from MMe2(NHtBu), in the gas", "what_changes": "the central atom, M", "about": "These values are gathered from the members' own records, and the series may have further members that aren't given here. A pair of members is compared in the methods that have both. The methods disagree on it if two put it in opposite orders, each by more than any stated margin, and it's otherwise too close to tell if one is within that margin. Signs are counted likewise. A percentage is null where the mean size is within the margin. Agreement between methods doesn't show that they're right.", "quantities": [{"quantity": "the threshold at 0 K of dissociative attachment, with the electron on what is lost, in eV", "methods_and_checks": ["A threshold is the least energy that an electron has to bring for the parts at rest, with no barrier or resonance calculated, and a negative one means that the step gives out energy. Single points in PySCF, in a triple-zeta basis with diffuse functions (quadruple zeta for CCSD(T)), on ωB97X-D3(BJ) structures, with a shared spin–orbit shift and, unless the value is vertical, zero-point energy. A member may never have been made. Each ion has the lowest form that any start reached. Other isomers weren't searched for, and may lie lower. Thresholds of attachment aren't checked against measurements."], "members": [{"member": "e⁻ + BMe2(NHtBu) → BMe(NHtBu) + CH3⁻", "ωB97M-V": 4.33, "PBE0-D3(BJ)": 4.22, "r²SCAN-D4": 4.04, "B2GP-PLYP-D3(BJ)": 4.25, "CCSD(T)": 4.23}, {"member": "e⁻ + AlMe2(NHtBu) → AlMe(NHtBu) + CH3⁻", "ωB97M-V": 3.63, "PBE0-D3(BJ)": 3.46, "r²SCAN-D4": 3.38, "B2GP-PLYP-D3(BJ)": 3.51, "CCSD(T)": 3.5}, {"member": "e⁻ + GaMe2(NHtBu) → GaMe(NHtBu) + CH3⁻", "ωB97M-V": 3.21, "PBE0-D3(BJ)": 3.21, "r²SCAN-D4": 3.11, "B2GP-PLYP-D3(BJ)": 3.24}, {"member": "e⁻ + InMe2(NHtBu) → InMe(NHtBu) + CH3⁻", "ωB97M-V": 2.72, "PBE0-D3(BJ)": 2.7, "r²SCAN-D4": 2.57, "B2GP-PLYP-D3(BJ)": 2.7}, {"member": "e⁻ + SiMe2(NHtBu) → SiMe(NHtBu) + CH3⁻", "ωB97M-V": 1.86, "PBE0-D3(BJ)": 2.21, "r²SCAN-D4": 2.22, "B2GP-PLYP-D3(BJ)": 2.04, "CCSD(T)": 1.91}, {"member": "e⁻ + PMe2(NHtBu) → PMe(NHtBu) + CH3⁻", "ωB97M-V": 2.93, "PBE0-D3(BJ)": 2.92, "r²SCAN-D4": 2.78, "B2GP-PLYP-D3(BJ)": 2.89, "CCSD(T)": 2.89}, {"member": "e⁻ + AsMe2(NHtBu) → AsMe(NHtBu) + CH3⁻", "ωB97M-V": 2.56, "PBE0-D3(BJ)": 2.61, "r²SCAN-D4": 2.48, "B2GP-PLYP-D3(BJ)": 2.57, "CCSD(T)": 2.56}, {"member": "e⁻ + SbMe2(NHtBu) → SbMe(NHtBu) + CH3⁻", "ωB97M-V": 2.39, "PBE0-D3(BJ)": 2.45, "r²SCAN-D4": 2.33, "B2GP-PLYP-D3(BJ)": 2.42, "CCSD(T)": 2.39}], "agreement": {"margin": 0.05, "all methods": {"on_each_member's_sign": {"agree": 8, "disagree": 0}, "on_each_pair's_order": {"agree": 28, "disagree": 0}}, "PBE0-D3(BJ) against ωB97M-V": {"on_each_member's_sign": {"agree": 8, "disagree": 0}, "on_each_pair's_order": {"agree": 28, "disagree": 0}, "mean_difference": 0.0187, "mean_absolute_difference_as_percent_of_the_mean_size": 3.3, "mean_absolute_difference_in_changes_between_members_as_percent_of_their_mean_size": 18.4}, "r²SCAN-D4 against ωB97M-V": {"on_each_member's_sign": {"agree": 8, "disagree": 0}, "on_each_pair's_order": {"agree": 28, "disagree": 0}, "mean_difference": -0.09, "mean_absolute_difference_as_percent_of_the_mean_size": 6.1, "mean_absolute_difference_in_changes_between_members_as_percent_of_their_mean_size": 22.5}, "B2GP-PLYP-D3(BJ) against ωB97M-V": {"on_each_member's_sign": {"agree": 8, "disagree": 0}, "on_each_pair's_order": {"agree": 28, "disagree": 0}, "mean_difference": -0.00125, "mean_absolute_difference_as_percent_of_the_mean_size": 2.2, "mean_absolute_difference_in_changes_between_members_as_percent_of_their_mean_size": 11.3}, "CCSD(T) against ωB97M-V": {"on_each_member's_sign": {"agree": 6, "disagree": 0}, "on_each_pair's_order": {"agree": 15, "disagree": 0}, "mean_difference": -0.0367, "mean_absolute_difference_as_percent_of_the_mean_size": 1.8, "mean_absolute_difference_in_changes_between_members_as_percent_of_their_mean_size": 7.5}}}, {"quantity": "the threshold at 0 K of dissociative ionisation, in eV", "methods_and_checks": ["A threshold is the least energy that an electron has to bring for the parts at rest, with no barrier or resonance calculated, and a negative one means that the step gives out energy. Single points in PySCF, in a triple-zeta basis with diffuse functions (quadruple zeta for CCSD(T)), on ωB97X-D3(BJ) structures, with a shared spin–orbit shift and, unless the value is vertical, zero-point energy. A member may never have been made. Each ion has the lowest form that any start reached. Other isomers weren't searched for, and may lie lower. The check that follows covers only the members that are marked as within it. On 16 measured thresholds of dissociative ionisation (of halomethanes, three hydrides and three carbonyls), ωB97M-V is off by a mean of 0.25 eV (2.1%), which passes the limit of 3% that was set beforehand, as do its trends."], "members": [{"member": "e⁻ + BMe2(NHtBu) → BMe(NHtBu)⁺ + CH3 + 2 e⁻", "ωB97M-V": 9.78, "PBE0-D3(BJ)": 9.77, "r²SCAN-D4": 9.58, "B2GP-PLYP-D3(BJ)": 9.71, "CCSD(T)": 9.89}, {"member": "e⁻ + AlMe2(NHtBu) → AlMe(NHtBu)⁺ + CH3 + 2 e⁻", "ωB97M-V": 9.36, "PBE0-D3(BJ)": 9.25, "r²SCAN-D4": 9.18, "B2GP-PLYP-D3(BJ)": 9.32, "CCSD(T)": 9.45}, {"member": "e⁻ + GaMe2(NHtBu) → GaMe(NHtBu)⁺ + CH3 + 2 e⁻", "ωB97M-V": 9.08, "PBE0-D3(BJ)": 8.96, "r²SCAN-D4": 8.89, "B2GP-PLYP-D3(BJ)": 8.99}, {"member": "e⁻ + InMe2(NHtBu) → InMe(NHtBu)⁺ + CH3 + 2 e⁻", "ωB97M-V": 8.61, "PBE0-D3(BJ)": 8.45, "r²SCAN-D4": 8.34, "B2GP-PLYP-D3(BJ)": 8.48}, {"member": "e⁻ + SiMe2(NHtBu) → SiMe(NHtBu)⁺ + CH3 + 2 e⁻", "ωB97M-V": 9.44, "PBE0-D3(BJ)": 9.44, "r²SCAN-D4": 9.29, "B2GP-PLYP-D3(BJ)": 9.37, "CCSD(T)": 9.52}, {"member": "e⁻ + PMe2(NHtBu) → PMe(NHtBu)⁺ + CH3 + 2 e⁻", "ωB97M-V": 9.07, "PBE0-D3(BJ)": 9.07, "r²SCAN-D4": 8.88, "B2GP-PLYP-D3(BJ)": 8.96, "CCSD(T)": 9.09}, {"member": "e⁻ + AsMe2(NHtBu) → AsMe(NHtBu)⁺ + CH3 + 2 e⁻", "ωB97M-V": 8.92, "PBE0-D3(BJ)": 8.86, "r²SCAN-D4": 8.69, "B2GP-PLYP-D3(BJ)": 8.77, "CCSD(T)": 8.9}, {"member": "e⁻ + SbMe2(NHtBu) → SbMe(NHtBu)⁺ + CH3 + 2 e⁻", "ωB97M-V": 8.82, "PBE0-D3(BJ)": 8.71, "r²SCAN-D4": 8.54, "B2GP-PLYP-D3(BJ)": 8.63, "CCSD(T)": 8.75}], "agreement": {"margin": 0.05, "all methods": {"on_each_member's_sign": {"agree": 8, "disagree": 0}, "on_each_pair's_order": {"agree": 26, "disagree": 0, "too_close_to_tell": 2}}, "PBE0-D3(BJ) against ωB97M-V": {"on_each_member's_sign": {"agree": 8, "disagree": 0}, "on_each_pair's_order": {"agree": 27, "disagree": 0, "too_close_to_tell": 1}, "mean_difference": -0.0712, "mean_absolute_difference_as_percent_of_the_mean_size": 0.8, "mean_absolute_difference_in_changes_between_members_as_percent_of_their_mean_size": 16.4}, "r²SCAN-D4 against ωB97M-V": {"on_each_member's_sign": {"agree": 8, "disagree": 0}, "on_each_pair's_order": {"agree": 27, "disagree": 0, "too_close_to_tell": 1}, "mean_difference": -0.211, "mean_absolute_difference_as_percent_of_the_mean_size": 2.3, "mean_absolute_difference_in_changes_between_members_as_percent_of_their_mean_size": 11.8}, "B2GP-PLYP-D3(BJ) against ωB97M-V": {"on_each_member's_sign": {"agree": 8, "disagree": 0}, "on_each_pair's_order": {"agree": 26, "disagree": 0, "too_close_to_tell": 2}, "mean_difference": -0.106, "mean_absolute_difference_as_percent_of_the_mean_size": 1.2, "mean_absolute_difference_in_changes_between_members_as_percent_of_their_mean_size": 13.1}, "CCSD(T) against ωB97M-V": {"on_each_member's_sign": {"agree": 6, "disagree": 0}, "on_each_pair's_order": {"agree": 15, "disagree": 0}, "mean_difference": 0.035, "mean_absolute_difference_as_percent_of_the_mean_size": 0.7, "mean_absolute_difference_in_changes_between_members_as_percent_of_their_mean_size": 19.4}}}, {"quantity": "the threshold at 0 K of dissociative attachment, with the electron on what remains, in eV", "methods_and_checks": ["A threshold is the least energy that an electron has to bring for the parts at rest, with no barrier or resonance calculated, and a negative one means that the step gives out energy. Single points in PySCF, in a triple-zeta basis with diffuse functions (quadruple zeta for CCSD(T)), on ωB97X-D3(BJ) structures, with a shared spin–orbit shift and, unless the value is vertical, zero-point energy. A member may never have been made. Each ion has the lowest form that any start reached. Other isomers weren't searched for, and may lie lower. Thresholds of attachment aren't checked against measurements."], "members": [{"member": "e⁻ + BMe2(NHtBu) → BMe(NHtBu)⁻ + CH3", "ωB97M-V": 4.3, "PBE0-D3(BJ)": 4.23, "r²SCAN-D4": 4.01, "B2GP-PLYP-D3(BJ)": 4.23, "CCSD(T)": 4.13}, {"member": "e⁻ + AlMe2(NHtBu) → AlMe(NHtBu)⁻ + CH3", "ωB97M-V": 2.62, "PBE0-D3(BJ)": 2.51, "r²SCAN-D4": 2.43, "B2GP-PLYP-D3(BJ)": 2.58, "CCSD(T)": 2.49}, {"member": "e⁻ + GaMe2(NHtBu) → GaMe(NHtBu)⁻ + CH3", "ωB97M-V": 2.01, "PBE0-D3(BJ)": 2.0, "r²SCAN-D4": 1.83, "B2GP-PLYP-D3(BJ)": 2.01}, {"member": "e⁻ + InMe2(NHtBu) → InMe(NHtBu)⁻ + CH3", "ωB97M-V": 1.18, "PBE0-D3(BJ)": 1.13, "r²SCAN-D4": 0.91, "B2GP-PLYP-D3(BJ)": 1.09}, {"member": "e⁻ + PMe2(NHtBu) → PMe(NHtBu)⁻ + CH3", "ωB97M-V": 2.5, "PBE0-D3(BJ)": 2.48, "r²SCAN-D4": 2.28, "B2GP-PLYP-D3(BJ)": 2.45, "CCSD(T)": 2.41}, {"member": "e⁻ + AsMe2(NHtBu) → AsMe(NHtBu)⁻ + CH3", "ωB97M-V": 1.95, "PBE0-D3(BJ)": 1.95, "r²SCAN-D4": 1.76, "B2GP-PLYP-D3(BJ)": 1.92, "CCSD(T)": 1.87}, {"member": "e⁻ + SbMe2(NHtBu) → SbMe(NHtBu)⁻ + CH3", "ωB97M-V": 1.53, "PBE0-D3(BJ)": 1.52, "r²SCAN-D4": 1.36, "B2GP-PLYP-D3(BJ)": 1.5, "CCSD(T)": 1.45}], "agreement": {"margin": 0.05, "all methods": {"on_each_member's_sign": {"agree": 7, "disagree": 0}, "on_each_pair's_order": {"agree": 19, "disagree": 0, "too_close_to_tell": 2}}, "PBE0-D3(BJ) against ωB97M-V": {"on_each_member's_sign": {"agree": 7, "disagree": 0}, "on_each_pair's_order": {"agree": 19, "disagree": 0, "too_close_to_tell": 2}, "mean_difference": -0.0386, "mean_absolute_difference_as_percent_of_the_mean_size": 1.7, "mean_absolute_difference_in_changes_between_members_as_percent_of_their_mean_size": 4.1}, "r²SCAN-D4 against ωB97M-V": {"on_each_member's_sign": {"agree": 7, "disagree": 0}, "on_each_pair's_order": {"agree": 21, "disagree": 0}, "mean_difference": -0.216, "mean_absolute_difference_as_percent_of_the_mean_size": 9.4, "mean_absolute_difference_in_changes_between_members_as_percent_of_their_mean_size": 4.7}, "B2GP-PLYP-D3(BJ) against ωB97M-V": {"on_each_member's_sign": {"agree": 7, "disagree": 0}, "on_each_pair's_order": {"agree": 21, "disagree": 0}, "mean_difference": -0.0443, "mean_absolute_difference_as_percent_of_the_mean_size": 1.9, "mean_absolute_difference_in_changes_between_members_as_percent_of_their_mean_size": 3.1}, "CCSD(T) against ωB97M-V": {"on_each_member's_sign": {"agree": 5, "disagree": 0}, "on_each_pair's_order": {"agree": 10, "disagree": 0}, "mean_difference": -0.11, "mean_absolute_difference_as_percent_of_the_mean_size": 4.3, "mean_absolute_difference_in_changes_between_members_as_percent_of_their_mean_size": 3.7}}}]}